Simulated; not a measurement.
{"formula": "Hf3ZrNb8", "space_group": "R3m", "property": "orbital make-up of the electronic states", "method": {"name": "r²SCAN, with Löwdin's projections of the states", "program": "our DFT code", "known_error": "In our tests on 61 crystals, our DFT code and VASP agreed within 0.05 eV on a centre and 1 point on a share nine times in ten, but another choice of orbitals often changes a share by 10 to 60% of itself, and typically moves a centre by 0.1 eV, or by 0.3 for an early metal's d and 0.7 for a metal's p."}, "notes": ["Our DFT code projects the states on free atoms' orbitals, made orthogonal by Löwdin's method, and our own script averages over energy, so counts and shares are approximate.", "A shell's centre is the mean energy of the middle 80% of its filled states, over all its element's atoms, and its marks are the means around their 10% and 90% points. Its count includes its share of the bonds, so a formally empty shell has one too.", "Energies are from the Fermi level, and states are counted down to −17 eV. A shell may have gaps between its marks, so its centre is a mean and needn't be a level. Weight in a distant band can pull a mark far out, and the centre too.", "Densities of states are of both spins, and are converged to about 5%, except beside narrow peaks and in dips. Those at the Fermi level are averaged over about 0.1 eV, so beside a steep edge they take in its tail.", "The rest of the states lies in shells that aren't named, such as most elements' outer s, or in no orbital, as between the atoms. Most metals' empty p shells aren't projected on, so their neighbours' counts and shares take in part of that weight.", "These states are calculated without spin–orbit coupling, which would split Hf 5d."], "caution": "The crystal's structure or ground state is in some doubt; see the notes after the results.", "structure": {"cell": {"a": 5.526, "c": 27.078}, "sites": [["Hf", "3a", 0, 0, 0], ["Hf", "3a", 0, 0, 0.1247], ["Hf", "3a", 0, 0, 0.4994], ["Zr", "3a", 0, 0, 0.6246], ["Nb", "3a", 0, 0, 0.3124], ["Nb", "3a", 0, 0, 0.812], ["Nb", "9b", 0.1665, 0.8335, 0.3959], ["Nb", "9b", 0.1668, 0.8332, 0.895]], "relaxed_in": "r²SCAN", "starting_structure": "a calculated one from the Alexandria database"}, "values": {"filled_shells": {"Hf 5d": {"electrons_per_atom": 2.7, "centre_eV": -1.1, "lower_mark_eV": -2.9, "upper_mark_eV": -0.1}, "Zr 4d": {"electrons_per_atom": 2.9, "centre_eV": -1.03, "lower_mark_eV": -2.9, "upper_mark_eV": -0.1}, "Nb 4d": {"electrons_per_atom": 4.4, "centre_eV": -1.46, "lower_mark_eV": -3.2, "upper_mark_eV": -0.3}}, "states_at_the_fermi_level_per_eV_per_atom": 1.89, "mean_states_per_eV_per_atom_in_ranges_from_the_fermi_level": {"−1.5 to 0 eV": 1.66, "−0.3 to 0 eV": 2.23, "0 to 0.3 eV": 1.24, "0 to 1.5 eV": 0.61}, "shares_at_the_fermi_level_percent": {"Nb 4d": 49, "Hf 5d": 29, "Zr 4d": 9, "the rest": 13}, "states_at_the_fermi_level_per_eV_per_atom_of_its_element": {"Hf 5d": 2.15, "Zr 4d": 2.14, "Nb 4d": 1.38}}, "ground_state": {"method": "r²SCAN", "program": "our DFT code", "energy_above_hull_meV_per_atom": 59, "magnetic_order": "ferromagnetic", "kind_of_order_is_decided_in_this_method": false}, "notes_on_the_results": {"notes": ["Within 1.5 eV of the Fermi level the density of states, per eV and atom and averaged over about 0.1 eV, is highest (2.29) at −0.15 eV. It stays above half of that from −1.43 to +0.18 eV. Within 1.5 eV of the Fermi level it is lowest (0.37) at +0.65 eV.", "The remaining notes are on the crystal's structure and ground state.", "The magnetic order is undecided, since the lowest states are too close to rank with confidence. DFT often gives a metal weak moments that the real one lacks, so this one's may not be real.", "The moments vanish in a run with spin–orbit coupling, so the magnetic order that is given may exist only without it."]}, "run_times": {"this_property": ["Our DFT code, r²SCAN single point with density of states (12 atoms, 8×8×8 k-mesh, 14×14×14 k-mesh for the density of states, spin-polarised): 3.8 min on 16 vCPUs (Intel Xeon)."]}}